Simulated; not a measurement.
{"material": "amorphous SiO₂/largely crystalline HfO₂ with an oxide layer of 75% Al and 25% W", "family": "dipole layers between amorphous silica and largely crystalline hafnia", "design": {"dopant": "W", "codopant": "Al", "share": 75}, "added_cations_1e14_per_cm2": {"Al": 5.44, "W": 1.81}, "method": "Learned potentials made this structure. NEP89 quenched the two films, and PET-MAD relaxed them, and then, with every mass set to 25 u, melted the middle of the stack at 5000 K, held it at 3200 K for 4.5 ps, cooled it to 1400 K in 9 ps and then to 100 K, and relaxed it. r²SCAN at 500 eV (PAW, Γ point, dipole correction) then relaxed it for up to 12 steps, towards 0.12 eV/Å. Atoms tagged 0 stayed where the potentials put them, and those tagged 2 moved as one body. The undoped stacks' and crystalline oxides' values were calculated beforehand in the DFT code, with the same PAW files. A threshold shift is the vacuum step of a blank, which is the same stack with a layer of HfO₂, less this stack's.", "check_against_measurements": "This method missed its check: for six elements, differences between mean shifts were 0.32 V off, where 0.25 was allowed and predicting no change gives 0.44. That supports a large change's direction, and not its size. The other quantities are unchecked. Measured with Al alone, in other stacks: +40 mV for each 10¹⁴/cm² (Suarez-Segovia et al., IEEE Electron Device Letters), and +0.12 V for 0.56 nm of its oxide (Zheng et al., IEEE Transactions on Electron Devices, 2022). No measured shift was compared for W.", "limits": "There is no silicon channel, gate metal or fixed charge, and the layer was put at the interface by hand. The potentials have no explicit long-range electrostatics. PET-MAD's energies favour large dipoles more than r²SCAN's do, so it probably exaggerates differences between layers. The slab's free faces can set its gap. The melt's height is fixed by an assumed volume for each oxide, which the added thickness mostly repeats.", "note": "This is one small glass. Its step scatters from glass to glass by 0.6 to 1.2 V, depending on the layer, so only the mean of many is a prediction. A state's shares are as the DFT code divides it among the atoms, and another division would give other shares.", "zero_of_the_shifts": "The blank only adds HfO₂ to HfO₂, which should shift nothing, yet its vacuum step lies 0.26 ± 0.05 V from that of the stack with no layer, for an unknown cause. So the zero of these shifts is unsure by about that much, and those from the blank were mostly more negative than the measured ones.", "threshold_shift_of_all_cells_V": {"mean": 0.065, "standard_error": 0.077, "cells": 125, "mean_from_the_stack_with_no_layer": 0.329}, "r2SCAN": {"vacuum_step_hafnia_less_silica_eV": -1.139, "slab_gap_eV": 2.947, "highest_filled_state_shares": {"Si": 0.03, "O": 0.96, "Hf": 0.0, "W": 0.0, "Al": 0.01}, "lowest_empty_state_shares": {"Si": 0.02, "O": 0.39, "Hf": 0.01, "W": 0.57, "Al": 0.01}, "threshold_shift_V": 0.743, "largest_force_left_eV_per_angstrom": 0.037, "dopants": {"Al": {"effective_coordination_number": 4.14, "oxygen_bond_angstrom": 1.781, "share_of_its_oxygens_on_Si": 0.48, "share_of_its_oxygens_on_Hf": 0.57}, "W": {"effective_coordination_number": 4.46, "oxygen_bond_angstrom": 1.826, "share_of_its_oxygens_on_Si": 0.25, "share_of_its_oxygens_on_Hf": 0.25}}, "Si_O_Si_bridges": 37, "oxygens_on_one_Si": 23, "O_O_bonds": 0}, "structure_from_the_learned_potentials": {"cell_angstrom": [10.5, 10.5, 30.0], "elements": "Si O O Si Si Si Si O O Si Si O Si O O O O O O Si O O Si O O O O Si O Si O Si O O O O O O Si O O O Si O Si O Si Si O Si O Si Si O O Si O O O O O O O Si O Si O O O O O O O O O O Hf O O O O O O Hf Hf O Hf Hf Hf Hf O Hf O O Hf Hf Hf O O O O O O Hf Hf O O O O O O O Hf O O Hf O O O O O Hf O Hf O O O O O O O Hf O Hf O Hf Hf O O O Hf O Hf Hf W O O Al O O O Al O O Al O O O Al Al O O Al W O O O", "tags": "11100111110010101000110110011010100010101011100001110010100110110111010111121121121111111211121121112122112111212211122121112212122112112111221111111111111111111111111", "positions_angstrom": [[0.195, 8.484, 13.393], [2.087, 1.025, 13.373], [3.671, 7.692, 11.141], [3.596, 3.694, 6.594], [5.059, 10.08, 8.414], [5.409, 5.987, 13.474], [0.925, 7.741, 18.757], [2.331, 5.812, 12.48], [8.294, 0.588, 11.934], [3.463, 6.142, 11.332], [6.963, 6.134, 8.182], [6.933, 4.547, 8.472], [9.205, 10.09, 11.026], [4.485, 0.013, 5.204], [1.358, 3.552, 13.815], [4.47, 0.942, 7.718], [10.06, 9.337, 12.197], [0.477, 1.61, 7.861], [4.698, 9.013, 7.266], [1.615, 8.083, 7.053], [1.801, 1.155, 16.027], [10.166, 5.96, 9.339], [4.222, 6.594, 6.547], [8.712, 3.938, 10.266], [6.278, 2.919, 10.407], [10.227, 4.294, 7.203], [6.672, 10.283, 8.581], [4.719, 8.922, 11.272], [5.265, 9.571, 18.703], [5.058, 1.201, 6.201], [4.876, 7.458, 13.77], [3.952, 9.093, 5.803], [10.065, 0.148, 9.758], [4.401, 7.62, 5.266], [2.312, 8.982, 5.844], [0.42, 6.954, 6.981], [9.235, 4.75, 14.332], [8.428, 6.353, 7.479], [3.018, 3.957, 9.449], [5.656, 6.439, 7.29], [8.298, 6.97, 15.442], [4.059, 3.789, 8.142], [5.605, 8.382, 17.577], [3.127, 5.522, 9.91], [7.448, 3.352, 9.437], [4.502, 2.638, 5.75], [7.608, 0.792, 7.682], [0.862, 3.185, 7.678], [8.03, 2.126, 8.553], [7.416, 7.699, 10.663], [1.764, 8.538, 13.146], [9.4, 5.34, 10.625], [9.959, 5.845, 7.72], [2.048, 3.235, 6.578], [8.388, 8.899, 10.31], [10.395, 0.1, 8.115], [6.67, 7.157, 9.365], [1.39, 3.783, 9.105], [3.802, 5.15, 5.946], [4.534, 9.702, 9.863], [4.89, 7.3, 18.859], [8.996, 0.065, 7.253], [10.417, 4.997, 11.818], [8.524, 6.195, 14.065], [0.916, 9.347, 7.854], [5.219, 3.438, 14.615], [3.534, 3.142, 10.735], [4.267, 9.911, 12.426], [6.688, 1.162, 6.366], [10.014, 8.086, 17.964], [2.917, 7.122, 7.462], [4.87, 5.434, 11.946], [9.702, 4.853, 20.16], [1.454, 3.422, 20.036], [8.986, 2.445, 20.248], [6.812, 0.295, 24.796], [8.14, 4.225, 19.272], [4.163, 2.351, 15.177], [8.742, 6.072, 23.156], [2.39, 7.652, 18.032], [6.827, 8.621, 20.658], [10.006, 4.031, 22.415], [7.721, 2.688, 17.892], [8.896, 8.706, 16.103], [5.547, 5.78, 20.092], [0.276, 1.822, 18.282], [2.126, 1.536, 18.994], [3.675, 5.852, 17.723], [0.162, 2.421, 21.476], [5.339, 5.872, 23.666], [5.31, 4.699, 18.012], [5.671, 2.292, 21.746], [4.004, 2.493, 20.488], [3.652, 9.463, 23.624], [8.275, 8.117, 19.323], [10.436, 5.94, 21.798], [7.678, 7.65, 22.45], [10.277, 2.757, 15.722], [4.612, 4.985, 14.485], [6.306, 1.32, 19.806], [6.724, 4.873, 24.64], [8.298, 6.425, 11.175], [0.444, 7.573, 22.92], [5.572, 9.914, 23.606], [3.839, 0.788, 16.394], [9.295, 7.572, 21.002], [7.486, 2.738, 22.706], [6.233, 6.224, 21.897], [9.126, 9.982, 19.918], [3.548, 7.694, 21.235], [2.064, 2.535, 22.541], [9.294, 4.6, 17.547], [2.816, 0.607, 22.368], [6.137, 7.942, 23.776], [7.468, 6.164, 19.41], [3.4, 8.806, 19.585], [3.604, 5.233, 19.84], [6.457, 0.327, 21.989], [4.698, 4.159, 22.643], [7.769, 1.703, 14.978], [3.585, 6.603, 24.168], [2.977, 4.086, 21.493], [4.09, 10.272, 20.881], [8.972, 1.128, 18.736], [8.62, 9.329, 23.067], [9.964, 0.863, 22.511], [10.408, 8.921, 14.929], [8.976, 2.459, 24.745], [4.645, 7.394, 16.542], [1.912, 5.698, 22.133], [4.532, 1.349, 23.192], [0.577, 4.517, 18.508], [2.083, 4.813, 17.311], [8.254, 0.988, 23.626], [2.841, 10.374, 18.174], [10.316, 9.388, 21.748], [8.378, 4.114, 23.841], [3.585, 2.349, 17.858], [1.414, 0.819, 20.725], [6.508, 3.817, 15.54], [2.535, 7.73, 22.924], [1.53, 9.662, 22.672], [8.418, 3.496, 15.894], [5.467, 2.657, 18.477], [0.868, 5.256, 13.452], [7.206, 8.073, 17.597], [3.439, 9.746, 15.005], [6.991, 0.412, 16.031], [8.304, 10.452, 17.194], [6.329, 3.85, 20.231], [6.208, 8.295, 11.567], [5.884, 10.182, 20.348], [5.639, 9.519, 16.196], [0.828, 6.284, 19.425], [8.384, 0.619, 13.679], [7.787, 9.775, 14.734], [1.215, 8.767, 19.993], [5.759, 1.337, 16.964], [2.808, 9.931, 13.337], [4.614, 8.466, 15.112], [5.574, 2.999, 13.109], [1.176, 6.088, 14.922], [5.073, 3.345, 11.515], [0.968, 1.84, 14.605], [9.862, 6.976, 13.309], [7.037, 5.961, 13.439], [10.098, 0.901, 13.976]]}, "structure_after_r2SCAN": {"cell_angstrom": [10.5, 10.5, 30.0], "elements": "Si O O Si Si Si Si O O Si Si O Si O O O O O O Si O O Si O O O O Si O Si O Si O O O O O O Si O O O Si O Si O Si Si O Si O Si Si O O Si O O O O O O O Si O Si O O O O O O O O O O Hf O O O O O O Hf Hf O Hf Hf Hf Hf O Hf O O Hf Hf Hf O O O O O O Hf Hf O O O O O O O Hf O O Hf O O O O O Hf O Hf O O O O O O O Hf O Hf O Hf Hf O O O Hf O Hf Hf W O O Al O O O Al O O Al O O O Al Al O O Al W O O O", "tags": "11100111110010101000110110011010100010101011100001110010100110110111010111121121121111111211121121112122112111212211122121112212122112112111221111111111111111111111111", "positions_angstrom": [[0.343, 8.432, 13.396], [2.264, 0.967, 13.426], [3.783, 7.668, 11.199], [3.596, 3.694, 6.594], [5.059, 10.08, 8.414], [5.537, 5.958, 13.501], [1.172, 7.747, 18.81], [2.423, 5.775, 12.494], [8.454, 0.533, 11.994], [3.553, 6.12, 11.352], [6.963, 6.134, 8.182], [6.933, 4.547, 8.472], [9.321, 10.043, 11.041], [4.485, 0.013, 5.204], [1.445, 3.472, 13.776], [4.47, 0.942, 7.718], [10.203, 9.241, 12.17], [0.477, 1.61, 7.861], [4.698, 9.013, 7.266], [1.615, 8.083, 7.053], [2.006, 1.146, 16.08], [10.203, 5.974, 9.331], [4.222, 6.594, 6.547], [8.755, 3.951, 10.239], [6.331, 2.939, 10.436], [10.227, 4.294, 7.203], [6.672, 10.283, 8.581], [4.815, 8.916, 11.28], [5.498, 9.573, 18.756], [5.058, 1.201, 6.201], [5.036, 7.433, 13.823], [3.952, 9.093, 5.803], [10.132, 0.142, 9.764], [4.401, 7.62, 5.266], [2.312, 8.982, 5.844], [0.42, 6.954, 6.981], [9.374, 4.713, 14.338], [8.428, 6.353, 7.479], [3.029, 3.961, 9.456], [5.656, 6.439, 7.29], [8.451, 6.93, 15.469], [4.059, 3.789, 8.142], [5.84, 8.372, 17.636], [3.175, 5.525, 9.927], [7.475, 3.363, 9.434], [4.502, 2.638, 5.75], [7.608, 0.792, 7.682], [0.862, 3.185, 7.678], [8.03, 2.126, 8.553], [7.498, 7.693, 10.656], [1.916, 8.502, 13.185], [9.465, 5.335, 10.622], [9.959, 5.845, 7.72], [2.048, 3.235, 6.578], [8.478, 8.886, 10.298], [10.395, 0.1, 8.115], [6.71, 7.14, 9.386], [1.39, 3.783, 9.105], [3.802, 5.15, 5.946], [4.56, 9.677, 9.869], [5.134, 7.305, 18.918], [8.996, 0.065, 7.253], [10.499, 4.962, 11.799], [8.657, 6.16, 14.085], [0.916, 9.347, 7.854], [5.383, 3.411, 14.632], [3.575, 3.162, 10.747], [4.402, 9.898, 12.452], [6.688, 1.162, 6.366], [10.26, 8.092, 18.012], [2.917, 7.122, 7.462], [4.958, 5.407, 11.978], [9.937, 4.856, 20.219], [1.707, 3.441, 20.099], [9.219, 2.452, 20.293], [7.065, 0.316, 24.854], [8.383, 4.248, 19.312], [4.358, 2.318, 15.236], [8.995, 6.092, 23.214], [2.641, 7.652, 18.096], [7.081, 8.649, 20.703], [10.259, 4.052, 22.473], [7.939, 2.693, 17.93], [9.082, 8.657, 16.145], [5.806, 5.801, 20.167], [0.512, 1.849, 18.361], [2.37, 1.549, 19.061], [3.932, 5.832, 17.789], [0.4, 2.444, 21.523], [5.593, 5.893, 23.724], [5.569, 4.694, 18.054], [5.927, 2.318, 21.796], [4.246, 2.503, 20.567], [3.906, 9.484, 23.682], [8.533, 8.136, 19.376], [10.687, 5.959, 21.86], [7.932, 7.671, 22.508], [10.434, 2.698, 15.747], [4.767, 4.957, 14.532], [6.553, 1.33, 19.85], [6.978, 4.894, 24.698], [8.38, 6.43, 11.19], [0.698, 7.593, 22.978], [5.825, 9.935, 23.664], [4.05, 0.76, 16.452], [9.534, 7.582, 21.057], [7.739, 2.759, 22.765], [6.495, 6.245, 21.961], [9.389, 10.005, 19.966], [3.828, 7.707, 21.308], [2.317, 2.556, 22.599], [9.535, 4.588, 17.588], [3.07, 0.627, 22.427], [6.391, 7.963, 23.834], [7.708, 6.182, 19.467], [3.654, 8.802, 19.649], [3.868, 5.243, 19.898], [6.711, 0.348, 22.047], [4.951, 4.179, 22.701], [7.958, 1.668, 15.026], [3.839, 6.624, 24.226], [3.225, 4.101, 21.563], [4.342, 10.284, 20.932], [9.203, 1.141, 18.775], [8.874, 9.35, 23.126], [10.218, 0.884, 22.569], [10.562, 8.84, 14.942], [9.23, 2.48, 24.804], [4.893, 7.37, 16.604], [2.166, 5.718, 22.192], [4.786, 1.37, 23.251], [0.814, 4.514, 18.559], [2.325, 4.816, 17.385], [8.508, 1.008, 23.685], [3.063, 10.379, 18.253], [10.574, 9.413, 21.807], [8.632, 4.135, 23.899], [3.824, 2.344, 17.916], [1.663, 0.834, 20.792], [6.69, 3.782, 15.538], [2.789, 7.751, 22.982], [1.784, 9.682, 22.73], [8.601, 3.47, 15.934], [5.712, 2.662, 18.51], [0.957, 5.188, 13.444], [7.442, 8.071, 17.661], [3.644, 9.709, 15.064], [7.21, 0.387, 16.094], [8.538, 10.438, 17.249], [6.574, 3.869, 20.282], [6.312, 8.311, 11.569], [6.129, 10.198, 20.4], [5.851, 9.503, 16.257], [1.057, 6.289, 19.472], [8.566, 0.575, 13.734], [7.974, 9.734, 14.795], [1.464, 8.761, 20.059], [5.977, 1.311, 17.017], [2.978, 9.873, 13.406], [4.832, 8.439, 15.176], [5.666, 2.982, 13.112], [1.298, 5.984, 14.927], [5.117, 3.352, 11.533], [1.144, 1.779, 14.644], [10.005, 6.921, 13.327], [7.17, 5.922, 13.458], [10.286, 0.798, 14.04]]}, "run_times": ["melt and quench of 2 cells with the learned potential PET-MAD, 64 runs (167 atoms): 2,477 to 5,431 s each on 4 vCPUs (AMD EPYC, Intel Xeon).", "r²SCAN relaxation, 128 runs (167 atoms): 90 to 1,024 s each on 16 vCPUs (AMD EPYC, Intel Xeon).", "HSE06 single point, 4 runs (167 atoms): 403 to 511 s each on 16 vCPUs (AMD EPYC)."]}